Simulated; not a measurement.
{"formula": "SnSbTe4", "space_group": "C2/m", "property": "one free layer's structure and bands, and the energy to peel it off the crystal", "method": {"name": "r²SCAN+rVV10", "program": "dft", "known_error": "In our tests its exfoliation energies lay within the wide scatter of measurements for three crystals and 35% under the one measurement for a fourth, and of gapless layers only graphene has been compared, whose work function it put 0.3 eV too low."}, "notes": ["Energies are for each Å² that the layer has in the crystal.", "The layer's values leave out spin–orbit coupling.", "The shortest contact between the crystal's layers is Te–Te.", "The layer was relaxed with about 14 Å of vacuum between its images, keeping its symmetry, and wasn't tested for distortions or unstable vibrations. Its cell is converged to about 0.3% by its stress, with any steps made between relaxations in fixed cells.", "The space group and the ground state are the bulk crystal's, as are the sizes of the errors in the later notes, though their warnings about the method hold for the layer too."], "structure": {"free_layer": {"layer_group_in_its_standard_setting": "p2/m11", "cell": {"a": 4.116, "b": 7.103, "gamma": 90.0}, "columns": ["element", "x", "y", "height_Å"], "atoms": [["Sn", 0.0, 0.0, 0.0], ["Sb", 0.5, 0.5, 0.0], ["Te", 0.0, 0.6715, -1.778], ["Te", 0.5, 0.1613, -1.756], ["Te", 0.5, 0.8387, 1.756], ["Te", 0.0, 0.3285, 1.778]], "relaxed_in": "r²SCAN+rVV10"}, "bulk_crystal": {"cell": {"a": 13.318, "b": 4.318, "c": 7.209, "beta": 115.37}, "sites": [["Sn", "2a", 0, 0, 0], ["Sb", "2d", 0, 0.5, 0.5], ["Te", "4i", 0.1518, 0, 0.4685], ["Te", "4i", 0.3539, 0, 0.038]], "relaxed_in": "r²SCAN+rVV10", "starting_structure": "a calculated one from the Alexandria database"}}, "values": {"exfoliation_energy_meV_per_Å2": 19.7, "exfoliation_energy_meV_per_atom": 102, "exfoliation_energy_without_relaxing_the_layer_meV_per_Å2": 27.8, "layer_band_gap_eV": 0.0, "layer_states_at_fermi_level_per_eV_per_atom": 0.4, "layer_work_function_eV": 5.2, "layer_magnetic_order": "none", "layer_thickness_between_outermost_nuclei_Å": 3.56, "layer_strain_when_freed_percent": {"least": -4.7, "greatest": -1.5}, "layer_spacing_in_the_crystal_Å": 6.02, "shortest_contact_between_layers_Å": 3.27}, "ground_state": {"method": "r²SCAN+rVV10", "program": "dft", "energy_above_hull_meV_per_atom": 59, "magnetic_order": "none"}, "run_times": {"this_property": ["r²SCAN+rVV10 single point, 9 runs (6 atoms, 1,144 k-points): 17 to 45 s each on 16 vCPUs, summing to 3.9 min.", "r²SCAN+rVV10 single point, 2 runs (6 atoms, cell with vacuum): 23 s (104 k-points) and 57 s (112 k-points) on 4 vCPUs (Intel Xeon).", "r²SCAN+rVV10 relaxation in a fixed cell, 6 runs (6 atoms, 104 k-points, cell with vacuum): from 9 s (4 steps) to 27 s (5 steps) on 16 vCPUs, summing to 98 s.", "r²SCAN+rVV10 single point with band energies (6 atoms, 112 k-points, bands at 118 k-points, cell with vacuum): 13 s on 16 vCPUs (AMD EPYC).", "Together these used 97 vCPU-minutes."]}}